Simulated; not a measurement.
{"material": "Hf0.5Zr0.5O2 with Al on 6.25% of the cation sites and Cl on 3.12% of the anion sites, stress-free", "series": ["Hf0.5Zr0.5O2 with 2 Al on cation sites and 2 X on anion sites, in a cell of 32 formula units, stress-free: the element X changes", "Hf0.5Zr0.5O2 with n Al on cation sites and n Cl on anion sites, in a cell of 32 formula units, stress-free: the number n changes", "Fluorite oxides with 2 Al on cation sites and 2 Cl on anion sites, in a cell of 32 formula units, stress-free: the host changes", "Hf0.5Zr0.5O2 with 2 X on cation sites and 2 Cl on anion sites, in a cell of 32 formula units, stress-free: the element X changes"], "method": "Plane-wave PAW DFT in our DFT code, with static nuclei, in a neutral periodic cell of 32 formula units, Hf15Zr15Al2O62Cl2. Structures were searched with the learned potential PET-MAD, which also proposed the steps, and relaxed on r²SCAN+rVV10's forces at the k-point (¼, ¼, ¼). Values in r²SCAN, PBEsol and LDA are each relaxed again in that functional, on its own lattice, and HSE06's are single points on the r²SCAN+rVV10 structures. Energies, gaps and charges are taken on four k-points that include Γ, after a search for lower electronic states, which also tries spin in the main method, and in the others if the gap is narrow. A gap is between the last filled and the first empty level there, a defect's included. The smooth cutoff is centred at 570 eV, or 510 eV in HSE06. The cell's edges are free and its angles held. The polar phase's long axis is a, its polar and spacer layers alternate along b, and its polar axis is c. Space groups are those of the pure oxides. The starting state was tested for a plateau by relaxing its atoms further, towards 0.001 eV/Å, and then its cell if they moved, and any fall of over 0.5 meV per formula unit was kept. The reversed states and any minimum on a route weren't tested so. The cations are in one fixed quasi-random arrangement. Coordinations are Hoppe's effective ones, with their weighted bond lengths. The dopants' and vacancies' sites aren't searched again in the reversed state, so it can differ in energy. Uniform reversal is a climbing elastic band on which the rows of anions along c are held in step, as is the ions' net shift along a and b. The atoms are otherwise free. A barrier is its top over the starting state. That top wasn't tested for a second unstable direction, so a lower way may lie beside it. The polarisation is half the charge that a reversal moves along c, by Berry phases. Those phases, and the images' and the reversed state's energies, are at (¼, ¼, ¼). The steepest slope is the field along c at which the band's own path would run downhill throughout. Nothing is relaxed in a field, so it only estimates the intrinsic coercive field. Real films switch by nuclei and moving walls, at lower fields. The free path holds no atoms, and its barrier depends on the cell's size. It was searched with PET-MAD, on which its way between the saddles rests. The other methods have only the saddle that is highest in the main one.", "known_errors": ["The checks against measurements give mean differences, for r²SCAN+rVV10 unless another method is named. Our marks were set beforehand. A value's is in brackets, and changes between compositions or stresses have to be within 50% of their size, with 80% going the right way.", "The polarisation by the tetragonal route, against spontaneous ones inferred from Y-doped HfO2 films: 12% off on 3 values (mark 20%). This met our marks.", "That polarisation, against √3 times the remanent one of (111) HfO2 films with Ce, Y or Zr: 2.1 times as large on 5 values (mark 20%); the changes are 46% off; 2 of 2 go the right way. This missed our marks. A remanent value counts only the part of a film that is polar and switches.", "The steepest slope of a uniform reversal's energy against its polarisation, on the route where it's least, against the coercive fields along c of (111) HfO2 films with Ce, Y or Zr: 7.7 times as large on 5 values (mark 50%). This missed our marks. Films switch by nuclei and moving walls.", "Barriers have no measured values. Other dopants weren't checked, nor the effects of vacancies or strain.", "VASP's r²SCAN+rVV10 differs by 4% on 22 barriers (of 74 meV per formula unit on average).", "In undoped crystals, on 24 barriers (of 106 meV per formula unit on average), the differences from the RPA are 5% for r²SCAN+rVV10, 7% for r²SCAN, 5% for PBEsol, 9% for LDA and 12% for HSE06.", "The free path is searched twice, the second time harder, and the lower sound one is kept. ", "Our DFT code warns that the Berry phases' mesh is coarse, but 2×2×4 k-points changed 15 polarisations by 0.3% at most.", "Another quasi-random arrangement of the dopants changed 48 uniform barriers by 11% on average, and 37 meV per formula unit at most."], "doubts": ["Some of these results are doubtful; see the notes after them."], "starting_state": {"r²SCAN+rVV10": {"a_b_c_A": [5.308, 5.041, 5.079], "volume_per_cation_site_A3": 33.98, "by_element": {"Al": {"coordination": 5.3, "bond_A": 1.926, "bader_charge_e": 2.58}, "Hf": {"coordination": 6.5, "bond_A": 2.125, "bader_charge_e": 2.73}, "Zr": {"coordination": 6.4, "bond_A": 2.138, "bader_charge_e": 2.68}, "O": {"coordination": 3.2, "bond_A": 2.115, "bader_charge_e": -1.37}, "Cl": {"coordination": 2.7, "bond_A": 2.395, "bader_charge_e": -0.77}}, "mean_anion_shifts_from_fluorite_A": {"tetragonal_along_a": 0.39, "polar_along_c": 0.238, "antipolar_along_c": 0.279}}, "gap_eV": {"r²SCAN+rVV10": 4.44, "HSE06": 5.55}}, "uniform_reversal": {"by the tetragonal structure": {"motion": "The threefold oxygens go back through their fluorite sites, and the same layers end polar.", "no_band_to_a_reversed_state": "In r²SCAN+rVV10 the reversed state relaxed to a structure nearer to the tetragonal phase. It ended 0.27 Å rms from the pure tetragonal phase, with 1 atom over 0.7 Å from its sites, and 12% of the way to the antipolar phase.", "r²SCAN+rVV10": {"tetragonal_minimum": "a distorted one, in which only 53% of the Hf and Zr that could have eight bonds keep them", "anions'_mean_travel_against_the_cations_A": 0.226, "effective_charge_of_an_anion_over_that_travel_e": -1.89, "images": {"charge_switched_uC_per_cm2": [0.0, 6.6, 13.1, 19.3, 25.1, 33.8, 40.3], "energy_meV_per_formula_unit": [0.0, 6.2, 18.7, 28.0, 30.6, 26.2, 22.5], "largest_force_left_eV_per_A": 0.03}}, "top": {"r²SCAN+rVV10": {"a_b_c_A": [5.298, 5.079, 5.09], "volume_per_cation_site_A3": 34.24, "by_element": {"Al": {"coordination": 4.6, "bond_A": 1.86, "bader_charge_e": 2.58}, "Hf": {"coordination": 6.1, "bond_A": 2.115, "bader_charge_e": 2.73}, "Zr": {"coordination": 6.0, "bond_A": 2.127, "bader_charge_e": 2.69}, "O": {"coordination": 3.0, "bond_A": 2.099, "bader_charge_e": -1.37}, "Cl": {"coordination": 3.1, "bond_A": 2.481, "bader_charge_e": -0.76}}, "mean_anion_shifts_from_fluorite_A": {"tetragonal_along_a": 0.36, "polar_along_c": 0.095, "antipolar_along_c": 0.139}}, "gap_eV": {"r²SCAN+rVV10": 4.49, "HSE06": 5.61}}}, "with the layers changing roles": {"motion": "The spacer layers turn polar as the polar ones turn into spacers. Halfway is the Pbcn structure, or the tetragonal one where the antipolar shift vanishes.", "barrier_meV_per_formula_unit": {"r²SCAN+rVV10": 39.0, "r²SCAN": 35.6, "PBEsol": 38.4, "HSE06": 34.8}, "polarisation_uC_per_cm2": {"r²SCAN+rVV10": 35.6, "r²SCAN": 33.4, "PBEsol": 37.2}, "steepest_slope_as_a_field_there_and_back_MV_per_cm": {"r²SCAN+rVV10": [9.7, 2.0], "r²SCAN": [8.8, 3.0], "PBEsol": [9.7, 2.4]}, "reversed_state's_energy_meV_per_formula_unit": {"r²SCAN+rVV10": 31.8, "r²SCAN": 27.2, "PBEsol": 29.7}, "antipolar_shift_near_halfway_A": {"r²SCAN+rVV10": 0.1, "r²SCAN": 0.11, "PBEsol": 0.09}, "r²SCAN+rVV10": {"anions'_mean_travel_against_the_cations_A": 0.397, "effective_charge_of_an_anion_over_that_travel_e": -1.91, "images": {"charge_switched_uC_per_cm2": [0.0, 4.1, 8.3, 13.0, 17.7, 22.7, 28.0, 31.6, 39.9, 47.8, 57.9, 59.1, 63.6, 67.7, 71.3], "energy_meV_per_formula_unit": [0.0, 2.5, 8.9, 18.2, 27.4, 34.5, 38.4, 39.0, 36.4, 33.7, 35.1, 35.2, 34.4, 32.8, 31.8], "largest_force_left_eV_per_A": 0.06}}, "top": {"r²SCAN+rVV10": {"a_b_c_A": [5.291, 5.082, 5.083], "volume_per_cation_site_A3": 34.18, "by_element": {"Al": {"coordination": 4.6, "bond_A": 1.861, "bader_charge_e": 2.58}, "Hf": {"coordination": 6.0, "bond_A": 2.115, "bader_charge_e": 2.73}, "Zr": {"coordination": 6.0, "bond_A": 2.123, "bader_charge_e": 2.68}, "O": {"coordination": 3.0, "bond_A": 2.097, "bader_charge_e": -1.37}, "Cl": {"coordination": 3.3, "bond_A": 2.5, "bader_charge_e": -0.76}}, "mean_anion_shifts_from_fluorite_A": {"tetragonal_along_a": 0.349, "polar_along_c": 0.057, "antipolar_along_c": 0.123}}, "gap_eV": {"r²SCAN+rVV10": 4.42, "HSE06": 5.53}}}, "across the cation planes": {"motion": "The threefold oxygens go on through a plane of cations, by the Pbcm structure. That moves charge the opposite way to the other two routes.", "barrier_meV_per_formula_unit": {"r²SCAN+rVV10": 132.3, "r²SCAN": 149.5, "PBEsol": 134.5, "LDA": 125.5, "HSE06": 165.1}, "polarisation_uC_per_cm2": {"r²SCAN+rVV10": 73.7, "r²SCAN": 76.4, "PBEsol": 73.2, "LDA": 71.6}, "steepest_slope_as_a_field_there_and_back_MV_per_cm": {"r²SCAN+rVV10": [17.0, 16.8], "r²SCAN": [18.9, 18.6], "PBEsol": [16.2, 16.1], "LDA": [16.3, 16.3]}, "reversed_state's_energy_meV_per_formula_unit": {"r²SCAN+rVV10": 0.5, "r²SCAN": 0.0, "PBEsol": 0.6, "LDA": 0.4}, "r²SCAN+rVV10": {"anions'_mean_travel_against_the_cations_A": 0.797, "effective_charge_of_an_anion_over_that_travel_e": -1.96, "images": {"charge_switched_uC_per_cm2": [0.0, 9.4, 19.2, 51.2, 73.2, 96.1, 115.4, 128.1, 138.1, 147.5], "energy_meV_per_formula_unit": [0.0, 13.9, 47.3, 67.9, 111.6, 132.4, 109.9, 66.7, 47.4, 13.6, 0.5], "largest_force_left_eV_per_A": 0.07}}, "top": {"r²SCAN+rVV10": {"a_b_c_A": [5.294, 4.994, 5.006], "volume_per_cation_site_A3": 33.09, "by_element": {"Al": {"coordination": 4.3, "bond_A": 1.863, "bader_charge_e": 2.58}, "Hf": {"coordination": 6.1, "bond_A": 2.115, "bader_charge_e": 2.71}, "Zr": {"coordination": 6.1, "bond_A": 2.135, "bader_charge_e": 2.67}, "O": {"coordination": 3.0, "bond_A": 2.096, "bader_charge_e": -1.36}, "Cl": {"coordination": 2.1, "bond_A": 2.4, "bader_charge_e": -0.8}}, "mean_anion_shifts_from_fluorite_A": {"tetragonal_along_a": 0.391, "polar_along_c": 0.625, "antipolar_along_c": 0.625}}, "gap_eV": {"r²SCAN+rVV10": 4.33, "HSE06": 5.41}}}}, "easiest_uniform_route": {"r²SCAN+rVV10": "with the layers changing roles", "r²SCAN": "with the layers changing roles", "PBEsol": "with the layers changing roles", "HSE06": "with the layers changing roles"}, "lowest_free_path_found": {"search": "PET-MAD relaxed 8 paths, towards 2 reversed states. The one that was kept, by its r²SCAN+rVV10 top, began as the route with the layers changing roles, taken as a moving front. It has 1 high summit in PET-MAD, of which r²SCAN+rVV10 refined 1.", "barrier_meV_per_formula_unit": {"r²SCAN+rVV10": 32.9, "r²SCAN": 29.3, "PBEsol": 31.3, "LDA": 33.8, "HSE06": 27.0}, "r²SCAN+rVV10": {"barrier_eV_per_cell": 1.05, "barrier_over_the_lowest_uniform_one": 0.84, "rows_of_oxygen_at_the_top": {"under a fifth of the way": 0, "on their way": 6, "over four fifths of the way": 10}}, "top": {"r²SCAN+rVV10": {"a_b_c_A": [5.297, 5.081, 5.092], "volume_per_cation_site_A3": 34.26, "by_element": {"Al": {"coordination": 4.6, "bond_A": 1.846, "bader_charge_e": 2.58}, "Hf": {"coordination": 6.1, "bond_A": 2.119, "bader_charge_e": 2.73}, "Zr": {"coordination": 6.0, "bond_A": 2.124, "bader_charge_e": 2.68}, "O": {"coordination": 3.0, "bond_A": 2.098, "bader_charge_e": -1.37}, "Cl": {"coordination": 3.5, "bond_A": 2.521, "bader_charge_e": -0.76}}, "mean_anion_shifts_from_fluorite_A": {"tetragonal_along_a": 0.362, "polar_along_c": -0.106, "antipolar_along_c": 0.154}}, "gap_eV": {"r²SCAN+rVV10": 4.6, "HSE06": 5.75}}}, "changes": {"from": "Hf0.5Zr0.5O2, stress-free", "the barrier to uniform reversal with the layers changing roles, in meV per formula unit": "Not compared, as the two cases' bands pass by different structures halfway.", "the barrier to uniform reversal across the cation planes, in meV per formula unit": {"r²SCAN+rVV10": -15.9, "r²SCAN": -12.3, "PBEsol": -17.9, "LDA": -22.8, "HSE06": -16.4, "methods_agree_on_the_sign": "yes"}, "the barrier on the lowest free path found, in meV per formula unit": {"methods_agree_on_the_sign": "yes", "note": "The two paths lead to different reversed states, by different routes, which the methods can rank differently."}, "the polarisation that reverses across the cation planes, in μC/cm²": {"r²SCAN+rVV10": 6.4, "r²SCAN": 7.9, "PBEsol": 6.2, "LDA": 4.9, "methods_agree_on_the_sign": "yes"}}, "r²SCAN+rVV10_structure_at_the_top_with_the_layers_changing_roles": {"cell_A": [[10.583, 0.0, 0.0], [0.0, 10.164, 0.0], [0.0, 0.0, 10.167]], "fractional_positions": {"Al": "0.0410 0.0487 0.0474; 0.1879 0.5341 0.2871", "Hf": "0.0070 0.0099 0.5069; 0.9898 0.2452 0.7673; 0.0040 0.4956 0.5177; 0.9899 0.7627 0.2536; 0.2560 0.2491 0.5031; 0.2530 0.7427 0.5014; 0.5050 0.2411 0.2679; 0.4923 0.2409 0.7509; 0.5146 0.5027 0.0043; 0.5041 0.4911 0.5128; 0.4893 0.7426 0.2623; 0.7393 0.0117 0.7597; 0.7530 0.2512 0.0160; 0.7606 0.2479 0.5137; 0.7476 0.7452 0.0182", "Zr": "0.9913 0.2578 0.2590; 0.0076 0.5090 0.0160; 0.0075 0.7400 0.7524; 0.2427 0.0009 0.2616; 0.2404 0.9947 0.7501; 0.2658 0.2340 0.9902; 0.2425 0.4960 0.7613; 0.2680 0.7416 0.0075; 0.5101 0.9963 0.0106; 0.4998 0.9930 0.5100; 0.4934 0.7406 0.7526; 0.7427 0.9922 0.2685; 0.7425 0.4997 0.2673; 0.7507 0.5069 0.7648; 0.7578 0.7524 0.5186", "O": "0.1562 0.1515 0.1411; 0.1009 0.1417 0.3891; 0.1446 0.1364 0.6384; 0.1005 0.1290 0.8978; 0.0752 0.4205 0.1813; 0.1634 0.4025 0.4141; 0.0849 0.3890 0.6623; 0.1641 0.3827 0.9098; 0.1517 0.6565 0.1539; 0.0833 0.6381 0.3945; 0.1490 0.6338 0.6411; 0.1075 0.6281 0.8915; 0.0784 0.9173 0.1589; 0.1546 0.8878 0.4023; 0.0872 0.8884 0.6463; 0.1793 0.8705 0.8883; 0.4080 0.1373 0.1241; 0.3499 0.1182 0.3793; 0.3945 0.1173 0.6265; 0.3538 0.1060 0.8734; 0.4178 0.3458 0.4161; 0.3375 0.3592 0.6546; 0.4174 0.3530 0.9024; 0.4195 0.6455 0.1109; 0.3262 0.6185 0.3656; 0.3950 0.6161 0.6229; 0.3588 0.6075 0.8784; 0.3398 0.8808 0.1440; 0.3997 0.8598 0.3988; 0.3423 0.8610 0.6445; 0.4249 0.8523 0.9022; 0.6585 0.1177 0.1310; 0.5989 0.1106 0.3787; 0.6439 0.1306 0.6269; 0.5956 0.1294 0.8787; 0.5900 0.3703 0.1434; 0.6561 0.3677 0.3959; 0.5921 0.3831 0.6544; 0.6668 0.3952 0.9058; 0.6538 0.6142 0.1298; 0.5839 0.6097 0.3755; 0.6480 0.6265 0.6310; 0.6069 0.6347 0.8823; 0.5904 0.8725 0.1499; 0.6490 0.8684 0.3996; 0.5917 0.8845 0.6527; 0.6703 0.8934 0.9069; 0.9114 0.1345 0.1178; 0.8501 0.1275 0.3786; 0.8970 0.1210 0.6306; 0.8327 0.1557 0.8620; 0.8384 0.3671 0.1549; 0.9043 0.3708 0.4052; 0.8421 0.3673 0.6511; 0.9137 0.3825 0.9001; 0.8999 0.6296 0.1296; 0.8392 0.6291 0.3816; 0.9006 0.6211 0.6324; 0.8542 0.6433 0.8780; 0.8313 0.8558 0.1618; 0.9028 0.8780 0.4007; 0.8400 0.8649 0.6595", "Cl": "0.3277 0.4032 0.1647; 0.9283 0.9095 0.9155"}}, "notes_on_the_results": {"doubts": ["In LDA, the reversed state of the route with the layers changing roles relaxed to a structure nearer to the tetragonal phase. It ended 0.26 Å rms from the pure tetragonal phase, with 2 atoms over 0.7 Å from its sites, and 15% of the way to the Pbcn phase."]}, "run_times": ["tighter r²SCAN+rVV10 relaxations of the phases in our DFT code, 15 runs (96 atoms): 60 to 123 s each on 8 vCPUs (AMD EPYC 9755).", "one route's r²SCAN+rVV10 relaxations and elastic bands in our DFT code, with starts and steps from PET-MAD, 3 runs (96 atoms): 1,033 to 1,757 s each on 4 vCPUs (AMD EPYC).", "one route's r²SCAN+rVV10 relaxations and elastic bands in our DFT code, with starts and steps from PET-MAD (96 atoms): 1,762 s on 8 vCPUs (AMD EPYC 9755).", "a search for paths with PET-MAD, and its r²SCAN+rVV10 saddles in our DFT code, 2 runs (96 atoms): 604 to 1,122 s each on 16 vCPUs (AMD EPYC 9755, Intel Xeon 6975P-C).", "r²SCAN+rVV10 single points in our DFT code, with a search for lower electronic states and Bader charges (96 atoms): 2,292 s on 8 vCPUs (AMD EPYC 9755).", "the phases, bands and saddle relaxed again in r²SCAN, in our DFT code, with steps from PET-MAD (96 atoms): 1,643 s on 8 vCPUs (AMD EPYC 9755).", "tighter r²SCAN relaxations of the phases in our DFT code (96 atoms): 507 s on 8 vCPUs (AMD EPYC 9755).", "r²SCAN single points in our DFT code, with a search for lower electronic states (96 atoms): 834 s on 8 vCPUs (AMD EPYC 9755).", "the phases, bands and saddle relaxed again in PBEsol, in our DFT code, with steps from PET-MAD (96 atoms): 1,197 s on 8 vCPUs (AMD EPYC 9755).", "tighter PBEsol relaxations of the phases in our DFT code (96 atoms): 371 s on 8 vCPUs (AMD EPYC 9755).", "PBEsol single points in our DFT code, with a search for lower electronic states (96 atoms): 217 s on 8 vCPUs (AMD EPYC 9755).", "the phases, bands and saddle relaxed again in LDA, in our DFT code, with steps from PET-MAD (96 atoms): 960 s on 8 vCPUs (AMD EPYC 9755).", "tighter LDA relaxations of the phases in our DFT code (96 atoms): 204 s on 8 vCPUs (AMD EPYC 9755).", "LDA single points in our DFT code, with a search for lower electronic states (96 atoms): 136 s on 8 vCPUs (AMD EPYC 9755).", "HSE06 single points in our DFT code, with a search for lower electronic states, 2 runs (96 atoms): 15 to 77 s each on one H100.", "r²SCAN+rVV10 single points in our DFT code, with a search for lower electronic states and Berry phases (96 atoms): 2,111 s on 8 vCPUs (AMD EPYC 9755).", "r²SCAN single points in our DFT code, with a search for lower electronic states and Berry phases (96 atoms): 1,571 s on 8 vCPUs (AMD EPYC 9755).", "PBEsol single points in our DFT code, with a search for lower electronic states and Berry phases (96 atoms): 529 s on 8 vCPUs (AMD EPYC 9755).", "LDA single points in our DFT code, with a search for lower electronic states and Berry phases (96 atoms): 180 s on 8 vCPUs (AMD EPYC 9755).", "r²SCAN+rVV10 single points in our DFT code, with a search for lower electronic states, 2 runs (96 atoms): 308 to 317 s each on 8 vCPUs (AMD EPYC 9755)."]}